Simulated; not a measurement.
{"step": "Ru(CH3C(O)CHC(CH2)O)(acac)(CO)2* → Ru(acac)(CO)2* + CH3C(O)CHC(CH2)O*", "abbreviations": {"acac": "acetylacetonate, C5H7O2"}, "face": "Ru(10-15)", "about": "Part of a network of reactions for the thermal atomic layer deposition of Ru on itself. The slab was cut from the crystal at rev-vdW-DF2's lattice (a = 2.711, c = 4.276 Å), and is 7.2 Å thick, with its lowest 50% of atoms held. It has narrow (0001) terraces, between steps of both close-packed sorts. In rev-vdW-DF2's tests of this slab with Cl, CO and an adatom, a finer k-mesh than the energies' moved an energy of adsorption by up to 0.01 eV (0.6%), a wider cell (where the site was the same) by 0.01 eV (0.6%), and more held layers by 0.13 eV (7.0%), where the percentages are of those energies' mean size.", "method": "Plane-wave PAW DFT in our DFT code. rev-vdW-DF2 made the structures and vibrations, from starts that learned potentials proposed, and r²SCAN+rVV10, optB88-vdW and RPBE are single points on those structures. optB88-vdW is close kin to rev-vdW-DF2, so their agreement shows little, and RPBE has no dispersion, so it binds large fragments too weakly. A star marks what is adsorbed. Each fragment is alone in its cell on a clean face, where a film that grows is crowded and rough. Energies are electronic, with no zero-point energy unless they say so. The slab is Ru100, with its lowest 50 atoms held, in a cell of 1.69 nm² by 25 Å, with a dipole correction. Its k-mesh is 2×2 shifted for structures and 2×2 shifted for energies, which are extrapolated from a Gaussian smearing of 0.2 eV. Each energy had a search for lower electronic states. rev-vdW-DF2's also tested for a magnet, and the other methods have spin only where it found one. Wavenumbers are with the slab held still, so by the reduced mass the stretch of a bond to one of its atoms is too low, by up to about half where that atom is much the lighter. Reactants and products are each at their lowest found, and apart, from runs that aren't among those timed here. Atoms count as bonded within 1.22 times the sum of their covalent radii plus 0.1 Å, and hollows of different stacking aren't told apart.", "search": "The learned potential PET-MAD began 32 scans, and refined the lowest, which it also tried at 24 other places. Another learned potential climbed from 32 copies of the lowest tops. A second search began from a low pose of Ru(CH3C(O)CHC(CH2)O)(acac)(CO)2* that DFT had relaxed. DFT tried 3 of the lowest paths, and a lower one may exist. Moves between sites and conformers are taken to be faster than the step. One calculator jumped between all these structures, which is the likely cause of any warning on its trajectory's energy.", "known_errors": ["Against 15 barriers of small molecules on Ru, Rh, Ir and NiAl, derived from measurements (three are those of functionals that match molecular beams, one of them RPBE), the mean absolute error was 0.41 eV (46% of the mean size) in rev-vdW-DF2, 0.50 (55%) in r²SCAN+rVV10, 0.35 (39%) in optB88-vdW and 0.16 (18%) in RPBE. On average rev-vdW-DF2 put the 7 from the gas 0.56 eV (77%) too low, the 5 splittings on the surface 0.29 eV (31%) too low and the 3 recombinations 0.28 eV (22%) too high. In rev-vdW-DF2, 29 differences between them of over 0.2 eV (0.87 on average) were 58% off, and 86% had the right sign. So rev-vdW-DF2 missed our pass mark (0.2 eV and 25%, with differences under 50% off and 85% right in sign). RPBE met it. Trends between faces are barely tested. No measured case had a halogen, a precursor or a large ligand, or was on Mo or a silicide.", "In all 26 whole reactions that were checked against tabulated enthalpies (of metal halides, carbonyls and RuO₄), all four methods put the way from the gaseous precursor to the film too far uphill, by a mean 1.6 to 1.9 eV a molecule (47% to 57% of the mean size). Their spread doesn't show this error, and how it's shared among the steps is unknown.", "A random 162 steps were searched again on PET-MAD alone, about three times as hard and from another seed. In rev-vdW-DF2 its top was over 0.1 eV lower (about 14% of a typical barrier) in 24, and that much higher in 11. Only 10 of the lower ones were converged saddles that lead to the products, and those were at most 0.5 eV lower.", "As a test of the program alone, VASP made r²SCAN+rVV10 single points on the same structures for 1099 steps of smaller fragments without spin. Its barriers differed from our DFT code's by a mean 0.004 eV (0.6% of their mean size), and by at most 0.03."], "outcome": "The top is a saddle that was converged on DFT's forces, with a negative curvature along its mode. DFT relaxations from its two sides gave the structures before and after it. Those could stop at 0.05 eV/Å, so either may be a shelf and no true minimum.", "top_above_the_reactants_eV": {"rev-vdW-DF2": 0.58, "r²SCAN+rVV10": 0.54, "optB88-vdW": 0.42, "RPBE": 0.34, "range": "0.24 eV, 51% of their mean size (0.16 eV without RPBE)"}, "reaction_energy_eV": {"rev-vdW-DF2": -0.95, "r²SCAN+rVV10": -0.91, "optB88-vdW": -1.05, "RPBE": -1.52, "range": "0.61 eV, 55% of their mean size (0.14 eV without RPBE)", "signs": "agree"}, "rates": {"about": "By transition-state theory, at kT/h over the highest in free energy of the top and the two sides, with no tunnelling, diffusion or count of equivalent paths. Where two fragments meet, a constant is per site, and is to be multiplied by both coverages. The adsorbate's atoms vibrate harmonically on a rigid slab, with imaginary modes and those under 50 cm⁻¹ raised to that, which understates the entropy of what is loosely bound.", "°C": [200, 300, 400], "forward": {"rev-vdW-DF2_zero_point_change_to_the_top_eV": 0.01, "rev-vdW-DF2_prefactor_over_the_top_at_300_°C_per_s": "7.1e+12", "log10_rate_constant_per_s": {"rev-vdW-DF2": [6.6, 7.7, 8.5], "r²SCAN+rVV10": [7.0, 8.1, 8.8], "optB88-vdW": [8.3, 9.1, 9.7], "RPBE": [9.2, 9.8, 10.3], "range": [2.6, 2.1, 1.8], "range_without_RPBE": [1.7, 1.4, 1.2]}}, "backward": {"rev-vdW-DF2_zero_point_change_to_the_top_eV": 0.0, "rev-vdW-DF2_prefactor_over_the_top_at_300_°C_per_s": "2.8e+11", "log10_rate_constant_per_s": {"rev-vdW-DF2": [-4.8, -2.0, 0.0], "r²SCAN+rVV10": [-3.9, -1.3, 0.6], "optB88-vdW": [-4.1, -1.4, 0.5], "RPBE": [-8.3, -4.9, -2.5], "range": [4.4, 3.6, 3.1], "range_without_RPBE": [0.9, 0.7, 0.6]}}}, "in_rev-vdW-DF2": {"apart": {"Ru(CH3C(O)CHC(CH2)O)(acac)(CO)2*": "Ru to 4 Ru; C to 1 Ru (×5); O to 1 Ru (×5); C to 2 Ru (×2); H to 1 Ru", "Ru(acac)(CO)2*": "Ru to 5 Ru; C to 1 Ru (×3); O to 1 Ru (×2)", "CH3C(O)CHC(CH2)O*": "C to 1 Ru (×2); O to 1 Ru (×2)"}, "along_the_path": {"before": {"eV_against_the_top_on_the_structures_mesh": -0.05, "parting_Ru1–O14_Å": 2.15, "bonded": "Ru to 2 Ru; C to 1 Ru (×4); O to 1 Ru (×5); C to 2 Ru (×2)"}, "top": {"eV_against_the_top_on_the_structures_mesh": 0.0, "parting_Ru1–O14_Å": 2.2, "bonded": "Ru to 2 Ru; C to 1 Ru (×4); O to 1 Ru (×5); C to 2 Ru (×2)"}, "after": {"eV_against_the_top_on_the_structures_mesh": -1.12, "parting_Ru1–O14_Å": 3.51, "bonded": "Ru to 5 Ru; C to 1 Ru (×5); O to 1 Ru (×4); H to 1 Ru; C to 2 Ru"}}, "at_the_top": {"bonds_to_the_slab_Å": {"Ru1–Ru(s)": [2.83, 2.97], "C2–Ru(s)": [2.18], "O6–Ru(s)": [2.08], "C7–Ru(s)": [2.3], "C9–Ru(s)": [2.39], "O14–Ru(s)": [2.07], "O20–Ru(s)": [2.19], "C21–Ru(s)": [2.25], "C23–Ru(s)": [2.26, 2.5], "O28–Ru(s)": [1.97], "C31–Ru(s)": [2.03, 2.42], "O32–Ru(s)": [2.19]}, "own_bonds_Å": {"C2–C5": 1.44, "C5–O6": 1.32, "C5–C7": 1.46, "C7–C9": 1.44, "C9–C10": 1.51, "Ru1–O14": 2.2, "C9–O14": 1.34, "C15–C19": 1.49, "Ru1–O20": 2.14, "C19–O20": 1.31, "C19–C21": 1.42, "C21–C23": 1.47, "C23–C24": 1.52, "C23–O28": 1.35, "Ru1–C29": 1.85, "C29–O30": 1.16, "Ru1–C31": 1.95, "C31–O32": 1.24}, "bader_charge_e": -1.73, "bader_charges_e": {"Ru1": 0.94, "C2": -0.19, "C5": 0.65, "O6": -1.09, "C7": -0.11, "C9": 0.54, "C10": -0.01, "O14": -1.08, "C15": 0.01, "C19": 0.68, "O20": -1.08, "C21": -0.13, "C23": 0.51, "C24": 0.02, "O28": -1.01, "C29": 0.91, "O30": -1.11, "C31": 0.49, "O32": -1.1}, "work_function_eV": {"clean": 4.87, "with_it": 4.41}, "d_band_centre_of_the_bonded_atoms_when_clean_eV": -1.42, "largest_move_of_a_slab_atom_Å": 0.15, "wavenumbers_cm-1": "88i 46 56 63 70 75 84 101 104 118 137 147 173 175 176 193 196 198 224 227 248 285 289 301 314 335 338 350 372 376 390 398 406 420 439 466 476 485 495 527 530 586 590 595 603 618 678 769 790 847 853 875 889 893 961 971 974 981 984 998 1011 1105 1120 1192 1199 1229 1265 1271 1309 1321 1337 1344 1357 1387 1397 1404 1412 1416 1417 1431 1447 1469 1939 2599 2910 2914 2929 2951 2985 2989 3024 3033 3045 3051 3053 3068", "structure_Å": "Ru1 0.00 0.00 1.45; C2 -1.17 4.70 1.74; H3 -0.28 4.93 2.35; H4 -2.07 5.23 2.05; C5 -1.34 3.29 1.50; O6 -0.26 2.53 1.44; C7 -2.68 2.74 1.41; H8 -3.43 3.41 1.84; C9 -3.04 1.35 1.47; C10 -4.17 0.90 2.36; H11 -4.89 1.69 2.59; H12 -3.73 0.52 3.30; H13 -4.70 -0.03 2.00; O14 -2.16 0.35 1.23; C15 0.71 -3.40 2.71; H16 1.51 -3.46 1.95; H17 0.68 -4.34 3.27; H18 0.97 -2.57 3.38; C19 -0.59 -3.12 2.04; O20 -0.73 -2.01 1.37; C21 -1.66 -4.05 2.14; H22 -1.43 -4.95 2.72; C23 -3.09 -3.74 1.98; C24 -4.07 -4.72 2.57; H25 -3.76 -5.76 2.42; H26 -4.15 -4.53 3.66; H27 -5.06 -4.57 2.12; O28 -3.50 -2.45 1.96; C29 0.08 0.13 3.29; O30 0.20 0.19 4.45; C31 1.89 -0.48 1.38; O32 2.71 -1.24 1.93; Ru(s) 0.19 -0.23 -1.51; Ru(s) 2.20 0.85 -0.11; Ru(s) -0.40 5.59 -0.10; Ru(s) 0.92 3.21 -0.12; Ru(s) -3.67 2.31 -0.63; Ru(s) -2.44 -0.10 -0.77; Ru(s) -1.13 -2.47 -0.74; Ru(s) -2.32 -4.72 0.09; Ru(s) -3.75 -2.35 0.00; Ru(s) 3.49 -1.52 -0.10"}}, "notes": ["Whatever has over nine atoms other than H is in a wider cell than the rest. Each energy is taken against its own cell's clean slab."], "run_times": ["a search for a fragment's poses with the learned potential PET-MAD (132 atoms): 1,891 s on 16 vCPUs (AMD EPYC).", "a search for a step's saddles with the learned potential PET-MAD, 2 runs (132 atoms): 3,114 to 3,426 s each on 16 vCPUs (AMD EPYC, Intel Xeon).", "rev-vdW-DF2 search for a saddle and its ends in our DFT code, with the learned potential PET-MAD choosing the steps, 3 runs (132 atoms): 1,237 to 4,139 s each on 16 vCPUs (AMD EPYC).", "rev-vdW-DF2 relaxation of a slab in our DFT code (100 atoms): 60 s on 16 vCPUs (AMD EPYC).", "rev-vdW-DF2 single point on a slab in our DFT code, with a search for lower electronic states, 3 runs (100 to 132 atoms): 44 to 3,448 s each on 16 vCPUs (AMD EPYC, Intel Xeon).", "r²SCAN+rVV10 single point on a slab in our DFT code, with a search for lower electronic states, 2 runs (100 to 132 atoms): 226 to 387 s each on 16 vCPUs (AMD EPYC).", "optB88-vdW single point on a slab in our DFT code, with a search for lower electronic states, 2 runs (100 to 132 atoms): 54 to 239 s each on 16 vCPUs (AMD EPYC, Intel Xeon).", "RPBE single point on a slab in our DFT code, with a search for lower electronic states, 2 runs (100 to 132 atoms): 59 to 61 s each on 16 vCPUs (AMD EPYC, Intel Xeon).", "searches for saddles and their ends with a learned potential, and not DFT (132 atoms): 42 s on one shared H100.", "rev-vdW-DF2 relaxation of a held top in our DFT code, with the learned potential PET-MAD choosing the steps (132 atoms): 217 s on 16 vCPUs (AMD EPYC).", "rev-vdW-DF2 force constants of an adsorbate by finite differences in our DFT code, 6 runs (132 atoms): 1,271 to 3,076 s each on 16 vCPUs (AMD EPYC, Intel Xeon)."]}